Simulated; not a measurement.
{"property": "segregation of a dopant, solute or vacancy to a planar fault", "host": "Ru", "host_structure": "hcp", "fault": "I1 stacking fault on (0 0 0 1)", "guest": "Li on a site of Ru", "series": ["Guests on sites of Ru at the I1 stacking fault on (0 0 0 1) in hcp Ru"], "definition": "A segregation energy is that of the cell with the guest at a site, less that with it at the reference, 10.7 Å from the fault's middle. A negative one means that the fault binds the guest.", "method": "r²SCAN, with plane waves and PAW, in a fixed periodic cell of 132 sites, in which the faults lie 23 Å apart and the guest 9.4 Å from its images. The learned potential PET-MAD, which knows no charge, relaxed 15 starts, with the guest or its neighbours pushed off each site. r²SCAN relaxed every atom, from each ideal site, keeping each start's symmetry. The plane waves faded out smoothly about a cutoff of 450 eV, with Gaussian smearing of 0.2 eV, and energies are taken to zero width. It was relaxed on 4×4×1 k-points, and its energy is on 7×7×2. The DFT code's search for lower electronic states ran on each final structure, on the coarser mesh, and included magnetic ones. PBEsol and RPBE repeated the main sites as single points on r²SCAN's structures, at 360 and 360 eV. The structures were scaled by 0.996 for PBEsol and 1.011 for RPBE, which brings the pure host to that functional's own volume. There is no spin–orbit coupling, and no vibration or temperature. Neighbours are listed out to 3.22 Å, or to 1.22 times the nearest one's distance if that is more.", "known_errors": "No segregation energy has been checked directly. The changes that they imply in an intrinsic fault's energy missed their check against four measured alloys of Cu and Ag, with 5 to 10% of solute: all fell, as measured, but the median error was 75% (8 mJ/m²), and the three of Cu fell too far. Wider or longer cells, or denser k-meshes, moved the energies of ten substitutional solutes in nonmagnetic elemental metals by 0.005 eV (5%) on average, and at most by 0.02. Larger cells weren't tried in compounds. A search with three times the starts and no symmetry changed one of 13 cases drawn at random, none of them an interstitial, by over 0.01 eV. That was Ni in TiN, by 0.06, which can leave its site in several directions. A metal's expansion is an estimate, corrected by the finer mesh's stress and a guessed stiffness, and can differ by 0.05 Å from its relaxed structure's.", "doubts": ["Some of these results are doubtful; see the notes after them."], "segregation_energy_on_the_site_nearest_the_fault's_middle_eV": {"r2SCAN": -0.211, "PBEsol": -0.204, "RPBE": -0.204}, "agreement": "The methods agree on the sign. They span 0.007, or 3% of their mean size.", "lowest_site_near_the_fault": {"height_ang": -2.17, "segregation_energy_eV": {"r2SCAN": -0.214, "PBEsol": -0.202, "RPBE": -0.199}}, "sites": [{"height_ang": 0.0, "segregation_energy_eV": {"r2SCAN": -0.211, "PBEsol": -0.204, "RPBE": -0.204}, "r2SCAN": {"without_the_guest": {"stacking": "cubic", "neighbours_ang": "6 Ru at 2.673, 6 Ru at 2.704", "bader_charge_e": -0.01}, "neighbours_ang": "6 Ru at 2.674, 4 Ru at 2.749, 2 Ru at 2.755", "move_off_the_site_ang": 0.0, "bader_charge_e": 0.84, "segregation_on_the_coarser_mesh_eV": -0.222}}, {"height_ang": -2.17, "segregation_energy_eV": {"r2SCAN": -0.214, "PBEsol": -0.202, "RPBE": -0.199}, "r2SCAN": {"without_the_guest": {"stacking": "hexagonal", "neighbours_ang": "3 Ru at 2.622, 3 Ru at 2.673, 6 Ru at 2.704", "bader_charge_e": 0.0}, "neighbours_ang": "6 Ru at 2.684, 6 Ru at 2.709", "move_off_the_site_ang": 0.07, "bader_charge_e": 0.83, "segregation_on_the_coarser_mesh_eV": -0.22}}, {"height_ang": -4.28, "segregation_energy_eV": {"r2SCAN": 0.072}, "r2SCAN": {"without_the_guest": {"stacking": "hexagonal", "neighbours_ang": "3 Ru at 2.622, 3 Ru at 2.643, 6 Ru at 2.704", "bader_charge_e": 0.01}, "neighbours_ang": "6 Ru at 2.643, 6 Ru at 2.705", "move_off_the_site_ang": 0.02, "bader_charge_e": 0.83, "segregation_on_the_coarser_mesh_eV": 0.042}}, {"height_ang": -8.55, "segregation_energy_eV": {"r2SCAN": -0.063}, "r2SCAN": {"without_the_guest": {"stacking": "hexagonal", "neighbours_ang": "3 Ru at 2.641, 3 Ru at 2.649, 6 Ru at 2.704", "bader_charge_e": 0.0}, "neighbours_ang": "3 Ru at 2.657, 3 Ru at 2.660, 6 Ru at 2.710", "move_off_the_site_ang": 0.01, "bader_charge_e": 0.83, "segregation_on_the_coarser_mesh_eV": -0.086}}, {"height_ang": -10.68, "role": "the reference", "stands_at_eV": 0.0, "r2SCAN": {"without_the_guest": {"stacking": "hexagonal", "neighbours_ang": "6 Ru at 2.640, 6 Ru at 2.704", "bader_charge_e": 0.0}, "neighbours_ang": "1 Ru at 2.647, 5 Ru at 2.655, 6 Ru at 2.708", "move_off_the_site_ang": 0.01, "bader_charge_e": 0.83}}], "change_in_the_fault's_energy_for_each_percent_of_those_sites_mJ_per_m2": {"about": "It's an estimate for dilute guests spread at random, with no segregation. One part sums the energies on the 5 atomic planes of Ru nearest the fault, and is uncertain by about 8.0, from the reference alone. The other is from the fault's own stress, as each per cent changes the lattice by −0.03%, taken as alike along all axes.", "r2SCAN": -13.0, "its_parts": {"from_the_sites": -12.5, "from_the_lattice": -0.4}}, "relaxation_volume_at_the_reference_from_the_cell's_pressure_r2SCAN_ang3": -1.2, "clean_fault_r2SCAN": {"energy_mJ_per_m2": 353, "expansion_along_the_normal_ang": 0.04, "volume_for_each_site_ang3": 13.52}, "perfect_crystal_r2SCAN": {"space_group": "P6_3/mmc (194)", "unstrained_cell_to_which_the_indices_refer": {"a_ang": 2.704, "b_ang": 2.704, "c_ang": 4.263, "alpha": 90.0, "beta": 90.0, "gamma": 120.0}, "bulk_modulus_at_fixed_shape_and_sites_GPa": 338}, "structures_r2SCAN": {"about": "The atoms are those nearest the guest, in Å from it, with z along the fault's normal.", "cell_ang": [[8.113, -4.684, 0.0], [0.0, 9.368, 0.0], [-1.352, 0.781, 23.483]], "at_a_height_of_0.0_ang": ["Li 0.000 0.000 0.000", "Ru 0.005 1.551 -2.177", "Ru 1.341 0.780 2.177", "Ru -1.341 -0.780 -2.177", "Ru -0.005 -1.551 2.177", "Ru -1.348 0.778 2.178", "Ru 1.348 -0.778 -2.178", "Ru 2.749 0.002 0.002", "Ru 1.373 -2.382 0.002", "Ru -2.749 -0.002 -0.002", "Ru -1.373 2.382 -0.002", "Ru 1.377 2.386 0.000", "Ru -1.377 -2.386 0.000", "Ru 2.689 -1.552 2.158", "Ru -2.689 1.552 -2.158", "Ru -0.003 3.112 2.159", "Ru 2.697 1.553 -2.159", "Ru -2.697 -1.553 2.159", "Ru 0.003 -3.112 -2.159", "Ru 0.007 -0.004 -4.270", "Ru -0.007 0.004 4.270", "Ru 1.346 -3.901 2.175", "Ru -1.346 3.901 -2.175", "Ru 2.711 -3.124 -2.173", "Ru 4.061 -0.785 -2.173", "Ru -4.061 0.785 2.173", "Ru -2.711 3.124 2.173", "Ru -4.056 -2.342 0.000", "Ru 0.000 4.684 0.000", "Ru -4.056 2.342 0.000"], "at_the_reference": ["Li 0.000 0.000 0.000", "Ru -1.338 0.772 2.149", "Ru 1.349 0.774 2.150", "Ru 0.004 -1.556 2.150", "Ru 1.338 0.780 -2.156", "Ru -0.006 -1.549 -2.156", "Ru -1.347 0.778 -2.156", "Ru 2.707 0.000 -0.003", "Ru 1.354 -2.344 -0.003", "Ru 1.352 2.347 -0.003", "Ru -1.357 -2.344 -0.003", "Ru -2.709 -0.002 -0.005", "Ru -1.353 2.347 -0.005", "Ru -2.690 -1.560 2.114", "Ru 2.689 -1.553 -2.120", "Ru 0.006 3.109 2.114", "Ru -2.699 -1.554 -2.121", "Ru 2.701 -1.560 2.114", "Ru -0.003 3.114 -2.121", "Ru 0.005 -0.003 4.248", "Ru -0.009 0.005 -4.248", "Ru -4.052 0.780 2.125", "Ru -2.702 3.119 2.125", "Ru 4.053 0.785 -2.133", "Ru 1.347 -3.903 -2.133", "Ru 1.356 -3.909 2.126", "Ru -2.713 3.126 -2.132", "Ru 4.054 2.341 -0.004", "Ru -0.001 -4.682 -0.004", "Ru -4.055 2.341 -0.003"]}, "notes_on_the_results": {"doubts": ["The two farthest sites differ by 0.063 eV, or 29% of the largest energy near the fault, so the reference is that uncertain."]}, "run_times": ["r²SCAN relaxation of the perfect crystal, in the DFT code (2 atoms): 19 s on 8 vCPUs (AMD EPYC).", "r²SCAN relaxation of a fault, with single points of it and of the perfect crystal, in the DFT code (11 atoms): 214 s on 16 vCPUs (AMD EPYC).", "a search of a guest's sites and forms on the learned potential PET-MAD (132 atoms): 56 s on 16 vCPUs (AMD EPYC).", "r²SCAN runs of the wide cell without a guest, in the DFT code, 2 runs (132 atoms): 191 to 324 s each on 16 vCPUs (AMD EPYC).", "r²SCAN relaxation and single point of a guest at one site, in the DFT code, 5 runs (132 atoms): 2,216 to 2,801 s each on 16 vCPUs (AMD EPYC).", "PBEsol search for the perfect crystal's volume, in the DFT code (2 atoms): 7 s on 8 vCPUs (AMD EPYC).", "PBEsol single points on r²SCAN's structures, in the DFT code, 3 runs (132 atoms): 471 to 1,142 s each on 16 vCPUs (AMD EPYC).", "RPBE search for the perfect crystal's volume, in the DFT code (2 atoms): 9 s on 8 vCPUs (AMD EPYC).", "RPBE single points on r²SCAN's structures, in the DFT code, 3 runs (132 atoms): 488 to 716 s each on 16 vCPUs (AMD EPYC)."]}